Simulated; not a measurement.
{"formula": "Cu5Zn2Ge", "space_group": "I4/mmm", "property": "Bader charges", "method": {"name": "r²SCAN, with Bader's analysis of the density", "program": "our DFT code", "known_error": "In our tests on over 100 crystals, our DFT code's and VASP's mean charges of an element differed by 0.01 e in the median, and by about 0.3 e at most, in perchlorates, where our DFT code's match a calculation with all the electrons."}, "notes": ["Sites are numbered by element in the order of the structure's list, and are given only where an element's atoms differ by 0.05 e or more.", "A Bader charge is not an oxidation state: in a salt it's usually smaller, and in an alloy it also counts how the atoms share the space.", "Our own script averages the atoms' charges, and gives any maximum of the density on a bond between two like atoms of a non-metal or metalloid to those atoms.", "Electrons between the atoms, as in an electride, count as an atom's unless the density has a maximum there."], "structure": {"cell": {"a": 3.783, "c": 13.867}, "sites": [["Cu", "2a", 0, 0, 0], ["Cu", "8g", 0, 0.5, 0.1242], ["Zn", "4e", 0, 0, 0.2469], ["Ge", "2b", 0, 0, 0.5]], "relaxed_in": "r²SCAN", "starting_structure": "a calculated one from the Alexandria database"}, "values": {"mean_charges_e": {"Cu": -0.04, "Zn": 0.17, "Ge": -0.12}, "charges_of_unlike_sites_e": {"Cu1": 0.04, "Cu2": -0.06}, "mean_basin_volumes_Å3": {"Cu": 12.0, "Zn": 12.3, "Ge": 14.9}}, "ground_state": {"method": "r²SCAN", "program": "our DFT code", "energy_above_hull_meV_per_atom": 38, "magnetic_order": "none"}, "run_times": {"this_property": ["Our DFT code, r²SCAN single point with Bader charges (8 atoms, 1,125 k-points): 18 s on 4 vCPUs (AMD EPYC)."]}}